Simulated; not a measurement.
{"formula": "Co5PdPt2", "space_group": "I4/mmm", "property": "optical response and colour of a metal", "method": {"name": "r²SCAN", "program": "dft", "known_error": "In our tests on 21 metals, its reflectance near 633 nm missed the measured one by 4 percentage points in the median, but by 19 to 28 in copper, TiN and AuAl₂, and in an earlier test by 38 in VN."}, "notes": ["The spectrum is that of independent particles, without local fields or spin–orbit coupling. The free electrons' damping isn't calculated, but taken as 0.1 eV. The transitions between bands are smeared by 0.1 eV, and their lifetimes, which would smooth peaks and dips, are left out.", "A reflectance is a flat surface's at normal incidence, and the colour is that of its mirror reflection in daylight. They and ε are means over polarisations. The film is free-standing and has that mean ε, and the sunlight is AM1.5G. The sphere is far smaller than the wavelength, and a value for a range is a mean over photon energy.", "These are the figures of the magnetic order that is given, and can change much with that order. The plasma energy and colour can be far off if the moments are false.", "The lowest plasmon is taken as the first energy at which ε₁ rises through zero with an ε₂ under 2, or under 5 if that zero is sharp.", "The remaining notes are on the crystal's structure and ground state.", "r²SCAN puts the magnetic metals Cr, Fe and Co too low in energy beside many of their compounds, so one that has been made can seem unstable, most of all where that element is among its competing phases.", "r²SCAN can give a metal moments that are too large, or that the real one lacks, and can choose the wrong order."], "values": {"unscreened_plasma_energy_of_free_electrons_eV": 6.29, "least_unscreened_plasma_energy_over_polarisations_eV": 6.22, "polarisation_of_plasmon_and_onset": "none, as they are those of the mean ε", "lowest_plasmon_eV": null, "interband_onset_eV": null, "reflectance_percent": {"450 nm": 64, "550 nm": 66, "633 nm": 66, "650 nm": 66}, "permittivity_at_633_nm": {"ε1": -9.8, "ε2": 28}, "interband_ε2": {"0.5 eV": 72, "0.75 eV": 54, "1 eV": 37, "1.25 eV": 28, "1.5 eV": 29, "2 eV": 27, "3 eV": 14, "5 eV": 6.5}, "plasmonic_quality_−ε1/ε2_at_633_nm": 0.35, "colour_CIELAB": {"L*": 85, "a*": -1, "b*": 2, "C*": 2}, "sunlight_absorbed_by_an_opaque_piece_percent": 30, "daylight_through_a_10_nm_film_percent": 16, "width_of_hyperbolic_range_eV": 0.0, "absorption_of_a_small_sphere_in_water_um2_per_um3": {"400 to 700 nm": 12, "700 to 1350 nm": 3.9}, "mean_interband_ε2_from_800_to_2500_nm": 41}, "structure": {"cell": {"a": 5.258, "c": 7.349}, "sites": [["Co", "2a", 0, 0, 0], ["Co", "8f", 0.25, 0.25, 0.25], ["Pd", "2b", 0, 0, 0.5], ["Pt", "4c", 0, 0.5, 0]], "relaxed_in": "r²SCAN", "starting_structure": "a calculated one from the Alexandria database"}, "ground_state": {"method": "r²SCAN", "program": "dft", "energy_above_hull_meV_per_atom": 72, "magnetic_order": "ferromagnetic"}, "notes_on_the_results": {"notes": ["The free electrons' plasma energy is 6.29 eV (6.2 across c and 6.4 along c). The mean ε₁ first rises through zero at 9.68 eV, but with an ε₂ of 2.6 that is too damped to count as a plasmon. With such a loss a zero counts only if its width is under a fifth of its energy, and this one's width is 8.26 eV. The mean ε has no plasmon up to 24 eV.", "The mean ε₂ of the transitions between bands is already over 1 at 0.3 eV, the lowest energy that is looked at, so no onset is given.", "At 633 nm, depending on the polarisation, it reflects 65% across c and 68% along c, a contrast of 3 points.", "The absorption of a small sphere of it in water has no strong, clear peak between 0.5 and 5 eV, but rises to 81 μm² per μm³ by 5 eV. The sphere's plasmon needs ε₁ near −3.5 and a small ε₂.", "The remaining notes are on the crystal's structure and ground state.", "The search of magnetic orders also led to another form, with space group I4mm and 12.76 Å³ per atom, which is 3 meV per atom lower."]}, "run_times": {"this_property": ["r²SCAN single point with independent-particle optics (8 atoms, 10×10×10 k-mesh, 150 bands, k·p interpolation between the k-points, spin-polarised): 7.7 min on 4 vCPUs (Intel Xeon)."]}}